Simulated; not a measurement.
{"formula": "BiTi4S8", "space_group": "C2", "property": "band gap and magnetic moments under pressure", "method": {"name": "r²SCAN, from cells of slightly less and more volume with the shape and atoms relaxed, at 0 K", "program": "dft", "known_error": "In our tests of r²SCAN on nine mostly stiff crystals without moments, the gap's dE/d ln V was on average 1.0 eV from the measured one and its dE/dP 7 meV per GPa, though a soft crystal's error per GPa can be many times that, and those tests say nothing of a magnet's slopes."}, "notes": ["The remaining notes are on the crystal's structure and ground state.", "Without spin–orbit coupling, the gap in r²SCAN of a compound of Pb, Bi or Po can be far wider than the real one, as it is in PbTe and Bi₂Te₃.", "With spin–orbit coupling a gap in r²SCAN is usually too narrow, so it needn't be nearer the real one than the gap without.", "r²SCAN can choose the wrong magnetic order, or give one to a crystal that really has none."], "caution": "Some of these results are doubtful; see the notes after them.", "values": {"gap_slope_with_pressure_meV_per_GPa": null, "gap_slope_with_log_volume_eV": null, "least_direct_gap_slope_with_log_volume_eV": 1.31, "log_moment_slope_with_log_volume": 0.43, "hydrostatic_bulk_modulus_GPa": 50.9}, "structure": {"cell": {"a": 12.033, "b": 7.007, "c": 7.766, "beta": 121.29}, "sites": [["Bi", "2a", 0, 0, 0], ["Ti", "2b", 0, 0.4874, 0.5], ["Ti", "2b", 0, 0.9308, 0.5], ["Ti", "4c", 0.2423, 0.6876, 0.4944], ["S", "4c", 0.007, 0.7037, 0.2666], ["S", "4c", 0.0143, 0.2033, 0.3032], ["S", "4c", 0.2375, 0.9398, 0.7076], ["S", "4c", 0.2381, 0.4447, 0.7161]], "relaxed_in": "r²SCAN", "starting_structure": "a calculated one from the Alexandria database"}, "ground_state": {"method": "r²SCAN", "program": "dft", "energy_above_hull_meV_per_atom": 56, "band_gap_eV": 0.17, "band_gap_with_spin_orbit_eV": 0.0, "magnetic_order": "antiferromagnetic"}, "notes_on_the_results": {"notes": ["With 1% less and more volume (steps of 0.01 in ln V), and the shape and atoms relaxed, in the same magnetic order, the pressure changes by +0.52 and −0.50 GPa, which is a bulk modulus of 50.9 GPa. Each 1% of volume changes a by 0.23%, b by 0.24% and c by 0.45%, and the angles too.", "The r²SCAN gap changes by −11 meV when squeezed and by +6 meV when stretched. Those make no single slope. The squeezed side alone gives a dE/d ln V of 1.07 eV and the stretched side 0.62, and neither counts as a result.", "The least direct gap changes by −14 meV when squeezed and by +12 meV when stretched, so its dE/d ln V is 1.31 eV and its dE/dP is −25.8 meV per GPa.", "The integral of the spin density's size, which is 0.24 μB per atom, changes by −0.46% when squeezed and by +0.40% when stretched, so d ln m/d ln V is 0.43.", "Spin–orbit coupling closes the gap in r²SCAN, so these values, which leave it out, may be far off.", "The remaining notes are on the crystal's structure and ground state.", "The crystal's relaxation began in space group R-3m with 13 atoms in the primitive cell, and didn't keep that symmetry.", "Against the structure on which the magnetic orders were first compared, the lowest one's relaxation strains the crystal by up to 1.5% and shifts atoms by up to 0.33 Å."]}, "run_times": {"this_property": ["r²SCAN relaxation in a fixed cell, 7 runs (26 atoms, 72 k-points, spin-polarised): from 33 s (3 steps) to 4.3 min (6 steps) on 16 vCPUs, summing to 13 min.", "r²SCAN single point with band energies, 3 runs (26 atoms, 72 k-points, bands at 88 k-points, spin-polarised): 2.2 to 2.6 min each on 16 vCPUs, summing to 7.1 min.", "Together these used 5.3 vCPU-hours."]}}